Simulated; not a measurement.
{"formula": "Cs2CO3", "space_group": "P2_1/c", "property": "relaxed structure and ground state", "method": {"name": "revPBE+D3", "program": "dft", "in_general": "The crystal is relaxed with density functional theory in a plane-wave PAW code, using revPBE+D3, with spin. That is revPBE, a GGA functional, with the D3(BJ) correction for dispersion forces. DFT starts from a learned potential's guess (PET-MAD or PET-OMat) where that lies near the starting structure, and from the starting structure too where the guess goes far. A few collinear magnetic orders are tried wherever a moment survives, and the relaxation keeps the starting symmetry unless such an order lowers it. All this is at 0 K, for perfectly ordered crystals, without zero-point energy, spin–orbit coupling or a Hubbard U."}, "values": {"volume_Å3_per_atom": 22.38, "density_g_per_cm3": 4.03, "formation_energy_eV_per_atom": -1.753, "band_gap_eV": 3.53, "least_direct_gap_eV": 3.53, "magnetic_order": "none"}, "structure": {"cell": {"a": 6.263, "b": 10.562, "c": 8.163, "beta": 95.94}, "sites": [["Cs", "4e", 0.243, 0.2138, 0.4802], ["Cs", "4e", 0.2562, 0.5838, 0.3218], ["C", "4e", 0.2537, 0.5805, 0.7389], ["O", "4e", 0.0932, 0.6283, 0.8079], ["O", "4e", 0.244, 0.036, 0.1838], ["O", "4e", 0.4245, 0.6487, 0.7222]], "relaxed_in": "revPBE+D3", "starting_structure": "a calculated one from the Materials Project", "before_relaxation": {"space_group": "P2_1/c", "cell": {"a": 6.166, "b": 10.399, "c": 7.989, "beta": 97.02}, "sites": [["Cs", "4e", 0.2385, 0.2163, 0.4773], ["Cs", "4e", 0.2582, 0.5834, 0.3183], ["C", "4e", 0.2542, 0.5803, 0.7367], ["O", "4e", 0.0982, 0.6262, 0.8141], ["O", "4e", 0.2415, 0.0364, 0.1774], ["O", "4e", 0.4234, 0.6504, 0.7154]]}}, "notes_on_the_results": {"notes": ["Relaxed Cs₂CO₃: space group P2_1/c, 24 atoms in the primitive cell, 22.38 Å³ per atom, 4.03 g/cm³", "Neighbours: Cs1 has 6 O at 3.00 to 3.42 Å [CsO₆ octahedron, uneven bonds, angles 79 to 115°; 1 more O at 3.95 Å]. Cs2 has 8 O at 3.15 to 3.40 Å and 1 C at 3.41 Å [3 more C at 3.61 to 3.62 Å]. C has 3 O (1 at 1.30 and 2 at 1.31 Å) and 1 Cs at 3.41 Å. O1 has 1 C at 1.30 Å and 4 Cs at 3.00 to 3.42 Å. O2 has 1 C at 1.31 Å and 5 Cs at 3.06 to 3.22 Å. O3 has 1 C at 1.31 Å and 5 Cs at 3.11 to 3.40 Å. The shortest Cs–Cs distance is 4.00 Å.", "DFT ends in this structure both from the starting structure and from a learned potential's guess.", "Formation energy: −1.753 eV per atom, from bcc Cs (space group Im-3m), graphite (space group P6_3/mmc) and O₂ molecules.", "Magnetism: no moments survive from a start with parallel spins.", "Band gap (revPBE+D3): 3.53 eV, direct, at Γ."]}, "run_times": {"this_calculation": ["The learned potential PET-MAD, first guess at the structure, which DFT may not use (24 atoms): 13 s on 4 vCPUs (Intel Xeon).", "revPBE+D3 single point, 3 runs (24 atoms): from 35 s (72 k-points) to 46 s (24 k-points, spin-polarised) on 4 vCPUs (Intel Xeon), summing to 2.1 min.", "revPBE+D3 relaxation, 2 runs (24 atoms, 24 k-points): 10 s (7 steps) and 21 s (8 steps) on 16 vCPUs.", "revPBE+D3 relaxation (24 atoms, 12 k-points, 5 steps): 16 s on 4 vCPUs (Intel Xeon).", "revPBE+D3 single point with band energies (24 atoms, 24 k-points, bands at 74 k-points): 11 s on 16 vCPUs (AMD EPYC).", "revPBE+D3 single point with band energies (24 atoms, 24 k-points, bands at 6 k-points): 17 s on 4 vCPUs (Intel Xeon).", "s-dftd3, D3 dispersion energies at several volumes (24 atoms): 2 s on 4 vCPUs (AMD EPYC).", "Together these used 23 vCPU-minutes."]}}